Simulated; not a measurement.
{"formula": "C14H13IN2O3", "space_group": "P-1", "property": "spin–orbit splittings at the band edges", "method": {"name": "r²SCAN with spin–orbit coupling", "program": "dft", "known_error": "In our tests on 11 semiconductors with no atom heavier than tellurium, r²SCAN's split-off energies were typically 5% under the measured ones (in Carrier and Wei, arXiv:cond-mat/0403409), while its gaps are usually too narrow, and its spin splittings have had only one test against measurement (Sakano et al., arXiv:1205.3005)."}, "notes": ["The bands, and so the gap, were made self-consistent with spin–orbit coupling, with no atom moved.", "The crystal has an inversion, which with time reversal keeps every level twofold, so no band's spins are split.", "Coordinates of k are in the reciprocal axes of the conventional cell.", "The remaining notes are on the crystal's structure and ground state.", "In a crystal of molecules, the gap in r²SCAN+rVV10 was typically 35 to 45% narrower than by G₀W₀ in our tests."], "values": {"r²SCAN_gap_without_the_coupling_eV": 2.39, "r²SCAN_gap_with_the_coupling_eV": 2.38, "valence_top_at": "near k = (0.48, −0.29, 0.56)", "conduction_bottom_at": "zone-boundary point k = (0.5, 0, 0)", "valence_spin_splitting_meV": 0, "valence_spin_splitting_coefficient_α_eV_Å": 0, "conduction_spin_splitting_meV": 0, "conduction_spin_splitting_coefficient_α_eV_Å": 0}, "structure": {"cell": {"a": 7.761, "b": 9.486, "c": 10.046, "alpha": 114.08, "beta": 91.57, "gamma": 97.04}, "sites": [["C", "2i", 0.0042, 0.2819, 0.2837], ["C", "2i", 0.0614, 0.321, 0.4282], ["C", "2i", 0.1364, 0.7705, 0.1393], ["C", "2i", 0.1213, 0.2577, 0.1772], ["C", "2i", 0.1438, 0.9167, 0.2582], ["C", "2i", 0.2191, 0.9424, 0.3944], ["C", "2i", 0.2151, 0.6542, 0.1607], ["C", "2i", 0.1949, 0.3656, 0.7083], ["C", "2i", 0.2397, 0.3381, 0.4662], ["C", "2i", 0.288, 0.8229, 0.4152], ["C", "2i", 0.289, 0.6792, 0.2961], ["C", "2i", 0.3, 0.2789, 0.216], ["C", "2i", 0.3586, 0.3213, 0.3602], ["C", "2i", 0.3436, 0.9749, 0.6717], ["H", "2i", 0.0324, 0.663, 0.4911], ["H", "2i", 0.0907, 1.0099, 0.2444], ["H", "2i", 0.1337, 0.7352, 0.7493], ["H", "2i", 0.1246, 0.466, 0.7451], ["H", "2i", 0.1026, 0.2574, 0.6649], ["H", "2i", 0.2239, 0.056, 0.484], ["H", "2i", 0.2117, 0.5422, 0.0686], ["H", "2i", 0.2079, 0.9928, 0.6861], ["H", "2i", 0.2776, 0.3703, 0.7997], ["H", "2i", 0.348, 0.5896, 0.3133], ["H", "2i", 0.3975, 0.9577, 0.7641], ["H", "2i", 0.4194, 0.0765, 0.6651], ["H", "2i", 0.496, 0.3391, 0.3935], ["O", "2i", 0.1157, 0.0883, 0.9349], ["O", "2i", 0.3108, 0.369, 0.6009], ["O", "2i", 0.3562, 0.8354, 0.5451], ["N", "2i", 0.0612, 0.7235, -0.0026], ["N", "2i", 0.054, 0.2019, 0.0262], ["I", "2i", 0.4906, 0.266, 0.0688]], "relaxed_in": "r²SCAN+rVV10", "starting_structure": "a measured one from the Crystallography Open Database"}, "ground_state": {"method": "r²SCAN+rVV10", "program": "dft", "energy_above_hull_meV_per_atom": 361, "magnetic_order": "none"}, "notes_on_the_results": {"notes": ["Without the coupling, neither edge is a threefold level that lies clear of the other bands, so no split-off energy is given.", "The remaining notes are on the crystal's structure and ground state.", "Its volume ends 8% smaller than in the measured structure from which it began. The calculation leaves out thermal and zero-point expansion."]}, "run_times": {"this_property": ["r²SCAN single point, 2 runs (66 atoms): 7 s (18 k-points) and 47 s (60 k-points) on 16 vCPUs.", "r²SCAN single point with band energies, 2 runs (66 atoms, 18 k-points): 16 s (bands at 45 k-points) and 69 s (bands at 78 k-points) on 16 vCPUs.", "r²SCAN+SOC single point with band energies (66 atoms, 18 k-points, with a search for the band edges over many further k-points): 25 s on 16 vCPUs (AMD EPYC).", "Together these used 44 vCPU-minutes."]}}